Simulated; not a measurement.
{"formula": "Mg4ZrAg", "space_group": "P4/mmm", "property": "plasma frequency and Fermi velocity", "method": {"name": "r²SCAN", "program": "The DFT code and BoltzTraP2 26.3.1", "known_error": "In our tests on 28 metals, its plasma frequencies missed the measured ones by 13% in the median and were mostly too high, most of all in the magnets Fe and FeSn, at 1.7 and 2.6 times the measured."}, "notes": ["BoltzTraP2 interpolated the bands from 164 irreducible k-points. The sums over the Fermi surface are at 300 K, without spin–orbit coupling. The plasma frequency is Drude's, unscreened. All electrons are taken to have one mean free path λ, which isn't calculated. Correlations that make electrons heavier are left out."], "structure": {"cell": {"a": 3.291, "c": 11.466}, "sites": [["Mg", "2g", 0, 0, 0.3581], ["Mg", "2h", 0.5, 0.5, 0.1809], ["Zr", "1a", 0, 0, 0], ["Ag", "1d", 0.5, 0.5, 0.5]], "relaxed_in": "r²SCAN", "starting_structure": "a calculated one from the Alexandria database"}, "values": {"plasma_frequency_eV": 4.54, "rms_fermi_velocity_1e5_m_per_s": 6.01, "resistivity_times_mean_free_path_1e-16_ohm_m2": 15.1, "lowest_plasma_frequency_eV": 2.8, "highest_plasma_frequency_eV": 5.19, "resistivity_times_mean_free_path_along_best_axis_1e-16_ohm_m2": 11.5, "resistivity_times_mean_free_path_along_worst_axis_1e-16_ohm_m2": 39.5}, "ground_state": {"method": "r²SCAN", "program": "dft", "energy_above_hull_meV_per_atom": 26, "magnetic_order": "none"}, "notes_on_the_results": {"notes": ["The plasma frequency is 5.19 eV in the ab plane and 2.80 along c, with a root mean square of 4.54. On their own k-mesh, these sums have 0.45 states per eV and atom at the Fermi level.", "The resistivity times λ is 11.5 × 10⁻¹⁶ Ω m² in the ab plane and 39.5 along c, with a harmonic mean of 15.1."]}, "run_times": {"this_property": ["r²SCAN single point with band energies, 2 runs (6 atoms, 392 k-points): 10 s (bands at 72 k-points) and 14 s (bands at 164 k-points) on 4 vCPUs (AMD EPYC).", "r²SCAN single point with band energies (6 atoms, 392 k-points, bands at 320 k-points): 9 s on 16 vCPUs (AMD EPYC).", "BoltzTraP2, band interpolation and Boltzmann transport, 2 runs (6 atoms, 5 bands): 5 s (164 irreducible k-points) and 6 s (72 irreducible k-points) on 4 vCPUs (AMD EPYC).", "Together these used 4.7 vCPU-minutes."]}}